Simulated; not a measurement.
{"formula": "BaBi2O6", "space_group": "P-31m", "property": "surface energy and band edges", "of": {"face": "(1 0 -1 1)", "termination": "O, with O at 0.11 Å and Bi at 0.59 Å beneath it as cut"}, "method": {"name": "r²SCAN on a slab, with HSE06 for the band edges that are marked so", "program": "dft", "known_error": "In our tests on ten faces, ionisation energies were on average 0.4 eV off in HSE06 and 0.8 in r²SCAN, and up to 1.1 and 1.7 too low (MgO), and seven faces' affinities 0.3 and 0.4 eV off on average, and up to 0.9 and 1.2; the surface energy is untested."}, "notes": ["The band edges are the crystal's own, and leave out the face's states in the gap.", "The cut breaks 4.7 Ba–O (2.73 Å) and 4.7 Bi–O (2.11 Å) bonds per nm², for the two new faces together.", "The slab is bare and stoichiometric. A learned potential (PET-OMat) chose its cut and starting positions, from which r²SCAN relaxed it, with its middle held. A reconstruction may have been missed.", "The remaining notes are on the crystal's structure and ground state.", "The gap in r²SCAN is typically 20 to 30% too narrow, by our tests."], "caution": "The crystal's structure or ground state is in some doubt; see the notes after the results.", "values": {"surface_energy_J_per_m2": 0.71, "ionisation_energy_eV": 7.5, "electron_affinity_eV": 5.58, "ionisation_energy_hse06_eV": 8.23, "electron_affinity_hse06_eV": 5.42, "gap_at_face_eV": 1.42, "filled_surface_states_above_valence_top_eV": 0.5, "tensile_surface_stress_averaged_over_directions_N_per_m": 0.7, "outer_atoms_move_out_from_slab_middle_A": {"O": -0.08}}, "structure": {"cell": {"a": 5.606, "c": 5.779}, "sites": [["Ba", "1a", 0, 0, 0], ["Bi", "2d", "1/3", "2/3", 0.5], ["O", "6k", 0.3805, 0, 0.295]], "relaxed_in": "r²SCAN", "starting_structure": "a calculated one, made by putting other elements into a structure from the Materials Project or the Crystallography Open Database and relaxing it with the learned potential PET-OMat", "slab": {"atoms": 45, "thickness_A": 18.6, "surface_cell": {"a": 5.61, "b": 8.05, "gamma": 69.6}}}, "ground_state": {"method": "r²SCAN", "program": "dft", "energy_above_hull_meV_per_atom": 0, "magnetic_order": "none"}, "notes_on_the_results": {"notes": ["The values leave out spin–orbit coupling, which takes the crystal's gap from 1.92 to 1.95 eV, and can move both band edges.", "The remaining notes are on the crystal's structure and ground state.", "Learned potentials relaxed some other structures of this formula and put them higher, and DFT didn't calculate them, so one may still be lower."]}, "run_times": {"this_property": ["The learned potential PET-OMat, first guess at the structure, which DFT may not use (9 atoms): 9 s on 4 vCPUs (Intel Xeon).", "The learned potential PET-OMat, screening and relaxations of candidate slabs, 3 runs (at most 128 atoms): from 50 s (1 face) to 8.6 min (13 faces) on 16 vCPUs (AMD EPYC), summing to 11 min.", "r²SCAN relaxation in a fixed cell, 2 runs (6 k-points, cell with vacuum): 25 s (27 atoms, 6 steps) and 60 s (54 atoms, 5 steps) on 4 vCPUs (AMD EPYC 9R45).", "r²SCAN relaxation in a fixed cell, 4 runs (6 k-points, cell with vacuum): from 16 s (45 atoms, 5 steps) to 46 s (90 atoms, 5 steps) on 16 vCPUs (AMD EPYC), summing to 1.9 min.", "r²SCAN single point, 6 runs: from 6 s (9 atoms, 84 k-points) to 78 s (54 atoms, 12 k-points, cell with vacuum) on 4 vCPUs, summing to 2.7 min.", "r²SCAN single point, 6 runs (cell with vacuum): from 14 s (45 atoms, 12 k-points) to 43 s (90 atoms, 8 k-points) on 16 vCPUs (AMD EPYC), summing to 2.5 min.", "r²SCAN single point with band energies, 3 runs (cell with vacuum): from 48 s (72 atoms, 12 k-points, bands at 18 k-points) to 83 s (90 atoms, 8 k-points, bands at 22 k-points) on 16 vCPUs (AMD EPYC), summing to 3.0 min.", "r²SCAN single point with band energies (9 atoms, 4×4×4 k-mesh, bands at 1 k-point): 7 s on 4 vCPUs (AMD EPYC).", "HSE06 single point with band energies (9 atoms, 4×4×4 k-mesh, bands at 2 k-points): 14 s on 16 vCPUs (Intel Xeon).", "HSE06 single point, 3 runs (6 k-points, cell with vacuum): from 3.3 min (27 atoms) to 22 min (54 atoms) on 16 vCPUs, summing to 44 min.", "Together these used 17 vCPU-hours.", "These runs were for 3 cuts of its faces together."]}}